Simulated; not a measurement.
{"material": "amorphous SiO₂/largely crystalline HfO₂ with an oxide layer of 50% Dy and 50% In, at 3.6×10¹⁴ cations/cm²", "family": "thinner and thicker dipole layers between amorphous silica and largely crystalline hafnia", "design": {"dopant": "Dy", "codopant": "In", "share": 50, "cations": 4}, "added_cations_1e14_per_cm2": {"Dy": 1.81, "In": 1.81}, "method": "Learned potentials made this structure. NEP89 quenched the two films, and PET-MAD relaxed them, and then, with every mass set to 25 u, melted the middle of the stack at 5000 K, held it at 3200 K for 4.5 ps, cooled it to 1400 K in 9 ps and then to 100 K, and relaxed it. r²SCAN in our DFT code at 500 eV (PAW, Γ point, dipole correction) then relaxed it for up to 12 steps, towards 0.12 eV/Å. Atoms tagged 0 stayed where the potentials put them, and those tagged 2 moved as one body. The undoped stacks' and crystalline oxides' values were calculated beforehand in our DFT code, with the same PAW files. A threshold shift is the vacuum step of a blank, which is the same stack with a layer of HfO₂, less this stack's. The learned potential is poor for open 4f shells, so it melted Y in place of Dy, and only the DFT relaxation tells the two apart. There Dy is trivalent, with its 4f electrons held in the core, so their levels are left out of the gap. The blank's layer has as many cations as this one. What HSE06 adds to the blank is taken from a blank with eight. No cell was tested for whether bonds still join the silica to the hafnia.", "check_against_measurements": "At this dose the method failed its check. With La, Al and Y, mean shifts from the blank were 0.165 V off, where predicting no shift gives 0.166, though the three came out in the measured order. From the stack with no layer, which wasn't the check's zero, they were 0.05 V off. The measured values were interpolated or scaled from other doses, and the other elements and quantities are unchecked at this one. Measured with Dy alone, in other stacks: about −0.25 V from a 1 nm cap, of which an unknown share reached the interface (Van Elshocht et al., Journal of Vacuum Science and Technology B 27, 209, 2009). No measured shift was compared for In.", "limits": "There is no silicon channel, gate metal or fixed charge, and the layer was put at the interface by hand. The potentials have no explicit long-range electrostatics. PET-MAD's energies favour large dipoles more than r²SCAN's do, so it probably exaggerates differences between layers. The slab's free faces can set its gap. The melt's height is fixed by an assumed volume for each oxide, which the added thickness mostly repeats.", "note": "This is one small glass. Its step scatters from glass to glass by 0.6 to 1.2 V, depending on the layer, so only the mean of many is a prediction. A state's shares are as our DFT code divides it among the atoms, and another division would give other shares.", "caution": "Some of these results are doubtful; see the notes after them.", "zero_of_the_shifts": "The blank only adds HfO₂ to HfO₂, which should shift nothing, yet its vacuum step lies 0.21 ± 0.05 V from that of the stack with no layer, for an unknown cause. So the zero of these shifts is unsure by about that much, and those from the blank were mostly more negative than the measured ones. This layer's mean shift is negative from the blank and positive from the stack with no layer, so the calculation doesn't show which way it moves a threshold.", "threshold_shift_of_all_cells_V": {"mean": -0.118, "standard_error": 0.064, "cells": 128, "mean_from_the_stack_with_no_layer": 0.095}, "r2SCAN": {"vacuum_step_hafnia_less_silica_eV": -0.35, "slab_gap_eV": 3.327, "highest_filled_state_shares": {"O": 0.95, "Si": 0.0, "Hf": 0.05, "Dy": 0.0, "In": 0.0}, "lowest_empty_state_shares": {"O": 0.57, "Si": 0.07, "Hf": 0.06, "Dy": 0.03, "In": 0.27}, "threshold_shift_V": -1.488, "largest_force_left_eV_per_angstrom": 0.075, "dopants": {"Dy": {"effective_coordination_number": 4.64, "oxygen_bond_angstrom": 2.21, "share_of_its_oxygens_on_Si": 0.55, "share_of_its_oxygens_on_Hf": 0.45}, "In": {"effective_coordination_number": 4.03, "oxygen_bond_angstrom": 2.079, "share_of_its_oxygens_on_Si": 0.38, "share_of_its_oxygens_on_Hf": 0.75}}, "Si_O_Si_bridges": 44, "oxygens_on_one_Si": 8, "O_O_bonds": 0}, "structure_from_the_learned_potentials": {"cell_angstrom": [10.5, 10.5, 28.0], "elements": "O Si Si O O Si Si O O Si O O O O O O Si Si O O O O O Si O O O O O Si O O Si Si Si O O O O O Si O Si O O Si O Si O O O O O O Si Si Si O Si O Si O O O O O Si Si Si O O O O O O O Hf O O Hf Hf O Hf O Hf O O Hf O O O Hf O O Hf O Hf O O Hf O O O O Hf O O O Hf Hf O O O Hf O Hf O Hf O O O Hf O Hf O Hf O O O Hf O O Hf O O Hf O Hf O O O Hf O O Dy In O O O O O In Dy O", "tags": "0111011010010010000011001111000001011000110100110100011000110100110110001221211212112121121222211112112222122112222121112112211212111221221121221111111111", "positions_angstrom": [[3.617, 1.126, 7.443], [10.488, 0.506, 11.751], [7.618, 0.306, 11.561], [7.836, 0.91, 10.075], [2.63, 7.328, 5.616], [6.983, 5.532, 12.104], [3.885, 1.017, 10.984], [6.095, 4.151, 5.853], [1.871, 6.35, 14.707], [1.507, 3.139, 6.239], [9.418, 0.23, 6.07], [1.777, 8.386, 9.875], [2.141, 4.634, 6.0], [0.182, 6.115, 6.062], [6.124, 2.96, 10.231], [10.441, 2.784, 5.906], [6.279, 2.517, 6.043], [1.749, 6.162, 6.392], [7.219, 9.412, 6.922], [8.988, 1.961, 7.993], [3.109, 10.447, 11.993], [10.497, 4.104, 13.766], [2.459, 2.173, 5.342], [8.832, 9.543, 7.022], [6.776, 3.929, 12.58], [3.927, 9.078, 13.828], [10.492, 6.861, 11.034], [4.956, 0.105, 10.168], [9.32, 8.074, 6.626], [2.61, 7.685, 8.712], [4.846, 8.746, 6.383], [6.202, 2.205, 7.642], [6.778, 5.261, 6.844], [8.155, 7.607, 14.244], [9.443, 6.507, 6.998], [10.389, 1.15, 10.241], [6.663, 1.318, 12.357], [1.699, 2.822, 7.834], [9.465, 6.393, 8.629], [7.808, 2.2, 5.592], [0.974, 8.085, 11.22], [4.565, 8.311, 11.244], [3.26, 8.761, 6.159], [2.3, 7.725, 12.194], [5.09, 1.649, 5.327], [9.194, 1.832, 6.368], [2.831, 1.649, 9.947], [3.508, 8.843, 12.341], [9.324, 9.931, 8.521], [5.54, 5.783, 11.467], [3.969, 6.852, 9.025], [2.619, 8.9, 7.637], [6.53, 4.688, 8.343], [0.522, 9.504, 11.74], [6.03, 2.71, 11.827], [3.077, 2.262, 8.47], [6.088, 8.315, 7.289], [6.265, 6.781, 6.799], [9.565, 5.793, 10.161], [0.96, 1.504, 12.57], [3.602, 1.123, 5.812], [4.425, 2.228, 11.944], [8.343, 5.433, 6.499], [1.749, 6.509, 8.0], [9.005, 0.346, 12.362], [1.318, 9.79, 14.79], [5.746, 3.326, 8.72], [9.171, 0.903, 9.182], [5.668, 9.117, 10.307], [5.972, 8.356, 8.922], [3.092, 10.142, 5.309], [4.138, 3.494, 8.57], [1.489, 6.146, 19.086], [0.27, 7.87, 20.667], [0.319, 9.622, 22.622], [6.536, 9.673, 19.004], [1.685, 9.62, 21.147], [1.151, 0.983, 16.958], [0.954, 8.15, 16.819], [6.934, 2.613, 21.166], [0.198, 7.634, 18.566], [5.522, 0.868, 20.677], [7.687, 9.501, 17.297], [4.572, 2.837, 17.555], [9.525, 4.364, 22.258], [10.313, 4.366, 10.212], [8.378, 9.617, 22.687], [0.621, 4.354, 18.431], [7.244, 6.565, 13.332], [8.045, 4.363, 20.879], [6.788, 6.142, 19.073], [6.934, 6.114, 21.165], [3.12, 9.618, 22.682], [8.379, 6.117, 22.687], [1.684, 2.619, 21.145], [3.883, 8.532, 17.336], [2.244, 9.73, 17.128], [6.606, 2.556, 19.096], [3.53, 0.372, 15.751], [6.937, 9.615, 21.161], [1.237, 9.542, 18.956], [9.781, 5.772, 17.914], [5.564, 2.613, 22.638], [5.518, 4.363, 20.679], [1.684, 6.12, 21.147], [2.8, 7.87, 20.863], [8.782, 8.054, 18.154], [8.048, 7.865, 20.874], [9.524, 7.866, 22.257], [5.688, 4.304, 18.436], [1.732, 2.627, 18.957], [5.519, 7.859, 20.679], [8.378, 2.613, 22.691], [9.526, 0.867, 22.256], [5.564, 6.112, 22.638], [2.75, 2.272, 16.98], [0.268, 4.368, 20.666], [5.421, 1.002, 18.484], [9.047, 0.274, 17.661], [7.307, 8.86, 14.899], [0.321, 2.619, 22.623], [2.468, 0.62, 14.088], [6.145, 0.246, 16.737], [4.267, 4.367, 22.26], [5.563, 9.616, 22.628], [1.707, 4.453, 14.524], [9.495, 8.076, 13.472], [2.802, 0.868, 20.861], [6.871, 4.641, 16.924], [4.267, 7.866, 22.26], [4.293, 5.773, 18.396], [6.361, 7.708, 17.011], [10.471, 1.223, 18.575], [2.798, 4.372, 20.863], [0.32, 6.117, 22.624], [5.109, 7.486, 18.598], [0.273, 0.873, 20.665], [4.268, 0.866, 22.258], [8.767, 6.782, 15.517], [2.554, 2.508, 14.82], [8.051, 0.866, 20.871], [7.949, 6.22, 17.266], [3.121, 2.618, 22.674], [3.121, 6.12, 22.679], [5.168, 9.157, 15.592], [0.493, 7.795, 14.819], [3.495, 0.596, 18.241], [1.643, 4.039, 16.674], [2.426, 4.539, 12.373], [9.689, 2.971, 18.415], [6.948, 9.342, 11.293], [0.624, 3.582, 11.889], [3.598, 5.899, 11.009], [8.152, 5.695, 10.969]]}, "structure_after_r2SCAN": {"cell_angstrom": [10.5, 10.5, 28.0], "elements": "O Si Si O O Si Si O O Si O O O O O O Si Si O O O O O Si O O O O O Si O O Si Si Si O O O O O Si O Si O O Si O Si O O O O O O Si Si Si O Si O Si O O O O O Si Si Si O O O O O O O Hf O O Hf Hf O Hf O Hf O O Hf O O O Hf O O Hf O Hf O O Hf O O O O Hf O O O Hf Hf O O O Hf O Hf O Hf O O O Hf O Hf O Hf O O O Hf O O Hf O O Hf O Hf O O O Hf O O Dy In O O O O O In Dy O", "tags": "0111011010010010000011001111000001011000110100110100011000110100110110001221211212112121121222211112112222122112222121112112211212111221221121221111111111", "positions_angstrom": [[3.617, 1.126, 7.443], [10.531, 0.526, 11.742], [7.655, 0.305, 11.564], [7.848, 0.917, 10.076], [2.63, 7.328, 5.616], [7.051, 5.501, 12.083], [3.896, 0.996, 10.97], [6.095, 4.151, 5.853], [2.072, 6.3, 14.693], [1.507, 3.139, 6.239], [9.418, 0.23, 6.07], [1.806, 8.367, 9.894], [2.141, 4.634, 6.0], [0.182, 6.115, 6.062], [6.115, 2.946, 10.228], [10.441, 2.784, 5.906], [6.279, 2.517, 6.043], [1.749, 6.162, 6.392], [7.219, 9.412, 6.922], [8.988, 1.961, 7.993], [3.112, 10.414, 11.942], [10.651, 4.096, 13.801], [2.459, 2.173, 5.342], [8.832, 9.543, 7.022], [6.774, 3.914, 12.566], [4.05, 9.107, 13.777], [10.532, 6.845, 11.01], [4.977, 0.098, 10.154], [9.32, 8.074, 6.626], [2.61, 7.685, 8.712], [4.846, 8.746, 6.383], [6.202, 2.205, 7.642], [6.778, 5.261, 6.844], [8.313, 7.555, 14.191], [9.443, 6.507, 6.998], [10.406, 1.162, 10.224], [6.689, 1.307, 12.356], [1.699, 2.822, 7.834], [9.465, 6.393, 8.629], [7.808, 2.2, 5.592], [0.988, 8.08, 11.241], [4.588, 8.299, 11.23], [3.26, 8.761, 6.159], [2.317, 7.734, 12.22], [5.09, 1.649, 5.327], [9.194, 1.832, 6.368], [2.845, 1.642, 9.939], [3.538, 8.839, 12.327], [9.324, 9.931, 8.521], [5.629, 5.831, 11.442], [3.969, 6.852, 9.025], [2.619, 8.9, 7.637], [6.53, 4.688, 8.343], [0.534, 9.518, 11.682], [6.034, 2.687, 11.826], [3.077, 2.262, 8.47], [6.088, 8.315, 7.289], [6.265, 6.781, 6.799], [9.627, 5.76, 10.149], [1.031, 1.505, 12.541], [3.602, 1.123, 5.812], [4.441, 2.18, 11.953], [8.343, 5.433, 6.499], [1.749, 6.509, 8.0], [9.044, 0.367, 12.354], [1.392, 9.729, 14.663], [5.746, 3.326, 8.72], [9.182, 0.905, 9.186], [5.692, 9.116, 10.31], [5.972, 8.356, 8.922], [3.092, 10.142, 5.309], [4.138, 3.494, 8.57], [1.639, 6.041, 19.051], [0.438, 7.757, 20.634], [0.487, 9.508, 22.589], [6.714, 9.562, 18.958], [1.853, 9.507, 21.114], [1.327, 0.871, 16.932], [1.134, 8.075, 16.792], [7.102, 2.5, 21.133], [0.356, 7.53, 18.534], [5.69, 0.755, 20.644], [7.865, 9.402, 17.246], [4.742, 2.736, 17.527], [9.693, 4.251, 22.225], [10.426, 4.362, 10.207], [8.546, 9.504, 22.655], [0.762, 4.255, 18.417], [7.375, 6.513, 13.305], [8.213, 4.25, 20.846], [6.981, 6.034, 19.025], [7.102, 6.001, 21.132], [3.288, 9.505, 22.649], [8.547, 6.004, 22.654], [1.852, 2.506, 21.112], [4.081, 8.443, 17.313], [2.438, 9.631, 17.159], [6.783, 2.448, 19.056], [3.65, 0.264, 15.737], [7.105, 9.502, 21.128], [1.42, 9.432, 18.944], [9.954, 5.673, 17.842], [5.732, 2.5, 22.605], [5.686, 4.25, 20.646], [1.852, 6.007, 21.114], [2.968, 7.757, 20.83], [8.945, 7.946, 18.11], [8.216, 7.752, 20.841], [9.692, 7.753, 22.224], [5.875, 4.196, 18.389], [1.898, 2.529, 18.917], [5.687, 7.746, 20.646], [8.546, 2.5, 22.658], [9.694, 0.754, 22.223], [5.732, 5.998, 22.605], [2.912, 2.186, 16.975], [0.436, 4.255, 20.633], [5.604, 0.897, 18.46], [9.241, 0.147, 17.624], [7.465, 8.807, 14.834], [0.489, 2.506, 22.59], [2.585, 0.562, 14.088], [6.305, 0.14, 16.702], [4.435, 4.254, 22.227], [5.731, 9.502, 22.596], [1.867, 4.393, 14.565], [9.66, 7.987, 13.409], [2.97, 0.754, 20.828], [7.035, 4.544, 16.863], [4.435, 7.753, 22.227], [4.496, 5.682, 18.325], [6.542, 7.612, 16.946], [10.641, 1.114, 18.548], [2.966, 4.259, 20.831], [0.488, 6.004, 22.591], [5.313, 7.383, 18.556], [0.441, 0.76, 20.633], [4.436, 0.753, 22.225], [8.929, 6.734, 15.467], [2.715, 2.449, 14.809], [8.219, 0.753, 20.838], [8.115, 6.122, 17.211], [3.289, 2.505, 22.641], [3.289, 6.007, 22.646], [5.33, 9.077, 15.558], [0.645, 7.72, 14.802], [3.672, 0.513, 18.229], [1.795, 3.962, 16.658], [2.555, 4.519, 12.33], [9.852, 2.851, 18.395], [6.98, 9.34, 11.287], [0.738, 3.597, 11.907], [3.667, 5.917, 11.022], [8.218, 5.606, 10.945]]}, "notes_on_the_results": {"known_limit": "Where our DFT code holds a lanthanide's 4f shell in the core, it uses pslibrary's PAW files with an added f projector. That projector was set by agreement with VASP, so a repeat in VASP isn't wholly independent. "}, "run_times": ["melt and quench of 2 cells with the learned potential PET-MAD, 64 runs (154 atoms): 1,740 to 5,097 s each on 4 vCPUs (AMD EPYC, Intel Xeon).", "r²SCAN relaxation in our DFT code, 128 runs (154 atoms): 79 to 1,364 s each on 16 vCPUs (AMD EPYC, Intel Xeon).", "HSE06 single point in our DFT code, 4 runs (154 atoms): 399 to 471 s each on 16 vCPUs (AMD EPYC)."]}